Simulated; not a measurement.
{"formula": "Ca2RhTaO6", "space_group": "P2_1/c", "property": "Seebeck coefficient against doping and temperature", "of": {"carriers": "electrons"}, "method": {"name": "Boltzmann equation at a constant relaxation time, on HSE06's bands with spin–orbit coupling, as our own script fitted them to its levels and r²SCAN's", "program": "The DFT code and BoltzTraP2 26.3.1", "known_error": "In our only tests with gaps over 1 eV in r²SCAN, on three oxides and TiCoSb, whose gaps reach 2.2 eV, it fell short of all 14 measured coefficients, typically by a third."}, "notes": ["BoltzTraP2 interpolated the bands from 465 k-points that symmetry leaves distinct, and misses further points near the edges by about 1 meV.", "Each mass is that of one parabolic band with as many electrons and the same conductivity or Seebeck coefficient.", "The values without an axis are for grains of all orientations side by side. In so low a symmetry the axes are the conductivity's principal ones, which are found anew at each doping and temperature.", "While one sign of carrier conducts, the coefficient depends on how the relaxation time changes with energy, and not on its length. The second set of values has scattering in proportion to the density of states, which in doped crystals missed measurements by more, nearly always falling short, and sometimes had the wrong sign.", "The highest power factor is sought among the dopings of 10¹⁷ to 10²¹ per cm³ that give the coefficient the carriers' own sign, and leave the Fermi level within 0.5 eV of the gap.", "Doping only moves the Fermi level in the static crystal's bands, which is crude at 10²¹ per cm³. Phonon drag and polarons are left out, and whether the crystal can be so doped or so heated isn't calculated.", "The remaining notes are on the crystal's structure and ground state.", "In our tests on compounds of Rh, Ir, Pd, Pt or Au with oxygen or a halogen, the gap in r²SCAN was typically 30 to 50% narrower than HSE06's, which may itself be too wide."], "structure": {"cell": {"a": 5.423, "b": 5.577, "c": 9.406, "beta": 124.59}, "sites": [["Ca", "4e", 0.2341, 0.0529, 0.7475], ["Rh", "2a", 0, 0, 0], ["Ta", "2d", 0.5, 0, 0.5], ["O", "4e", 0.1602, 0.1994, 0.4549], ["O", "4e", 0.2525, 0.7098, 0.45], ["O", "4e", 0.3466, 0.0283, 0.2535]], "relaxed_in": "r²SCAN", "starting_structure": "a calculated one from the Alexandria database"}, "values": {"net_doping_per_cm3": [1e+18, 1e+19, 1e+20, 1e+21], "seebeck_coefficient_microvolt_per_K": {"300 K": [-578, -387, -224, -74], "600 K": [-700, -502, -308, -124], "900 K": [-745, -547, -349, -158]}, "seebeck_coefficient_with_scattering_by_density_of_states_microvolt_per_K": {"300 K": [-406, -218, -93, -60], "600 K": [-584, -388, -214, -100], "900 K": [-673, -476, -286, -129]}, "seebeck_coefficient_by_axis_microvolt_per_K": {"best conducting": {"300 K": [-567, -376, -211, -68], "600 K": [-687, -489, -296, -117], "900 K": [-735, -537, -340, -151]}, "second": {"300 K": [-582, -399, -236, -77], "600 K": [-709, -511, -316, -128], "900 K": [-752, -553, -356, -162]}, "third": {"300 K": [-590, -393, -234, -77], "600 K": [-707, -510, -315, -128], "900 K": [-750, -552, -354, -161]}}, "conductivity_over_relaxation_time_1e18_per_ohm_m_s": {"300 K": [0.042, 0.41, 4.1, 39], "600 K": [0.039, 0.39, 3.9, 37], "900 K": [0.037, 0.37, 3.7, 35]}, "conductivity_over_relaxation_time_by_axis_1e18_per_ohm_m_s": {"best conducting": {"300 K": [0.055, 0.55, 5.2, 43], "600 K": [0.047, 0.47, 4.6, 41], "900 K": [0.042, 0.42, 4.2, 38]}, "second": {"300 K": [0.035, 0.35, 3.6, 37], "600 K": [0.036, 0.36, 3.6, 36], "900 K": [0.035, 0.35, 3.5, 35]}, "third": {"300 K": [0.035, 0.35, 3.5, 36], "600 K": [0.035, 0.35, 3.5, 35], "900 K": [0.034, 0.34, 3.4, 34]}}, "fermi_level_above_the_conduction_band_bottom_eV": {"300 K": [-0.08, -0.02, 0.05, 0.17], "600 K": [-0.25, -0.13, -0.01, 0.16], "900 K": [-0.45, -0.27, -0.09, 0.13]}, "conductivity_mass_in_electron_masses": {"300 K": [0.68, 0.68, 0.69, 0.72], "600 K": [0.71, 0.71, 0.72, 0.76], "900 K": [0.75, 0.76, 0.76, 0.8]}, "seebeck_mass_in_electron_masses": {"300 K": [1.9, 2.0, 2.6, 2.5], "600 K": [2.5, 2.5, 2.5, 2.4], "900 K": [2.3, 2.3, 2.3, 2.2]}, "highest_power_factor_over_relaxation_time_1e10_W_per_m_K2_s": {"300 K": 29, "600 K": 61, "900 K": 88}, "doping_at_that_power_factor_per_cm3": {"300 K": 4e+20, "600 K": 6e+20, "900 K": 9e+20}, "seebeck_coefficient_at_that_power_factor_microvolt_per_K": {"300 K": -136, "600 K": -162, "900 K": -170}, "gap_of_these_bands_eV": 2.93}, "ground_state": {"method": "r²SCAN", "program": "dft", "energy_above_hull_meV_per_atom": 2, "magnetic_order": "none"}, "notes_on_the_results": {"notes": ["The bands are r²SCAN's, corrected by a fit to HSE06's own levels at 38 k-points. Near the edges the fit misses a point that is left out of it by about 2 meV, on average.", "The bands have a gap of 2.93 eV, against a gap of 1.53 eV in r²SCAN with spin–orbit coupling.", "Within 0.3 eV of their bottom, the conduction bands have minima at Γ (one valley), at the zone-boundary point k = (0.5, 0.5, −0.5) (one valley, 0.09 eV higher), at the zone-boundary point k = (0, 0, 0.5) (one valley, 0.10 eV higher), at the zone-boundary point k = (0.5, 0.5, −0.5) (one valley, 0.16 eV higher) and further off at other points. Here k is in the reciprocal axes of the conventional cell. Valleys with a barrier of under 15 meV between them count as one."]}, "run_times": {"this_property": ["r²SCAN+SOC single point with band energies, 9 runs (20 atoms, 36 k-points): from 8 s (bands at 8 k-points) to 96 s (bands at 86 k-points) on 16 vCPUs, summing to 5.4 min.", "Gaussian-process model of a hybrid's correction to the bands, 3 runs: 3 to 4 s each on 4 vCPUs (Intel Xeon), summing to 10 s.", "HSE06+SOC single point with band energies, 3 runs (20 atoms, 18 k-points, light settings): from 2.5 min (bands at 9 k-points) to 3.0 min (bands at 12 k-points) on 16 vCPUs (Intel Xeon), summing to 8.1 min.", "BoltzTraP2, band interpolation and Boltzmann transport (20 atoms, 10 bands, 465 irreducible k-points): 5 s on 4 vCPUs (Intel Xeon).", "BoltzTraP2, band interpolation and search for valleys (20 atoms, 10 bands, 465 irreducible k-points): 3 s on 4 vCPUs (Intel Xeon).", "Together these used 3.6 vCPU-hours."]}}